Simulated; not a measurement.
{"formula": "La5Cu2Al", "space_group": "I4/mcm", "property": "magnetic moments under pressure", "method": {"name": "r²SCAN, from cells of slightly less and more volume with the shape and atoms relaxed, at 0 K", "program": "dft", "known_error": "In our tests of r²SCAN on three strongly magnetic metals, the net moment's fall with pressure was within 12% of the measured one in two of them, but three times too small in YFe₂, and in 29 crystals whose d ln m/d ln V was 1 or more, another meta-GGA found no magnetic order in half, and typically differed by a factor of two in the rest."}, "caution": "The crystal's structure or ground state is in some doubt; see the notes after the results.", "values": {"log_moment_slope_with_log_volume": 3.93, "hydrostatic_bulk_modulus_GPa": 39.4}, "structure": {"cell": {"a": 8.3, "c": 13.261}, "sites": [["La", "4c", 0, 0, 0], ["La", "16l", 0.1597, 0.6597, 0.1454], ["Cu", "8h", 0.3781, 0.8781, 0], ["Al", "4a", 0, 0, 0.25]], "relaxed_in": "r²SCAN", "starting_structure": "a calculated one from the Alexandria database"}, "ground_state": {"method": "r²SCAN", "program": "dft", "energy_above_hull_meV_per_atom": 41, "magnetic_order": "ferromagnetic", "kind_of_order_is_decided_in_this_method": false}, "notes_on_the_results": {"notes": ["With 2% less and more volume (steps of 0.02 in ln V), and the shape and atoms relaxed, in the same magnetic order, the pressure changes by +0.81 and −0.77 GPa, which is a bulk modulus of 39.4 GPa. Each 1% of volume changes a by 0.23% and c by 0.54%.", "The integral of the spin density's size, which is 0.13 μB per atom, changes by −8.66% when squeezed and by +7.07% when stretched, so d ln m/d ln V is 3.93. The net moment changes by −0.067 and +0.048 μB per formula unit.", "The remaining notes are on the crystal's structure and ground state.", "The magnetic order is undecided, since a rougher run with opposed spins, which are slight within the atomic spheres, ended near or below parallel spins and wasn't followed up. DFT often gives a metal weak moments that the real one lacks, so this one's may not be real."]}, "run_times": {"this_property": ["r²SCAN relaxation in a fixed cell, 5 runs (16 atoms, 200 k-points, spin-polarised): from 33 s (1 step) to 1.9 min (3 steps) on 16 vCPUs, summing to 5.8 min."]}}